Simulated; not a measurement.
{"formula": "RbSnIO6", "space_group": "P6_322", "property": "electric field gradients and quadrupole couplings", "method": {"name": "r²SCAN", "program": "dft", "known_error": "In our tests on 74 crystals, 83 quadrupole couplings of various elements lay typically 10% from the measured ones, and within 25% four times in five, though small ones can be far off."}, "notes": ["The gradients are for atoms at rest. Vzz is the tensor's principal value of largest size. A coupling is the size of eQVzz/h, for the isotope's tabulated quadrupole moment Q (Stone, IAEA, INDC(NDS)-0833, 2021).", "Spin–orbit coupling is left out, which can move the gradients at and beside Sn and I. In our tests it moved some heavy elements' by next to nothing, and Bi's in Bi₂Se₃ by over half.", "The remaining notes are on the crystal's structure and ground state.", "The gap in r²SCAN is typically 20 to 30% too narrow, by our tests."], "structure": {"cell": {"a": 5.306, "c": 12.652}, "sites": [["Rb", "2a", 0, 0, 0], ["Sn", "2c", "1/3", "2/3", 0.25], ["I", "2d", "1/3", "2/3", 0.75], ["O", "12i", 0.0254, 0.3944, 0.8364]], "relaxed_in": "r²SCAN", "starting_structure": "a calculated one from the Materials Project"}, "values": {"sites": {"Rb": {"Vzz_1e21_V_per_m2": -5.95, "asymmetry": 0.0, "isotope": "87Rb", "quadrupole_coupling_size_MHz": 19.2, "highest_NQR_line_MHz": 9.61}, "Sn": {"Vzz_1e21_V_per_m2": 6.74, "asymmetry": 0.0}, "I": {"Vzz_1e21_V_per_m2": 2.77, "asymmetry": 0.0, "Vzz_axis": "along c", "isotope": "127I", "quadrupole_coupling_size_MHz": 46.1, "highest_NQR_line_MHz": 13.8}, "O": {"Vzz_1e21_V_per_m2": 13.9, "asymmetry": 0.52, "isotope": "17O", "quadrupole_coupling_size_MHz": 8.62, "highest_NQR_line_MHz": 2.47}}}, "ground_state": {"method": "r²SCAN", "program": "dft", "energy_above_hull_meV_per_atom": 38, "magnetic_order": "none"}, "notes_on_the_results": {"notes": ["By Löwdin's projections, I's p orbital along the axis of Vzz holds 0.82 electrons, and the two across it 0.84 each on average. These counts move charge from anions to cations, so they compare only between sites with like neighbours, and to about 0.03 electron. In our tests an imbalance of under 0.2 electron followed the gradient poorly."]}, "run_times": {"this_property": ["r²SCAN single point with electric field gradients (18 atoms, 147 k-points): 14 s on 4 vCPUs (AMD EPYC).", "r²SCAN single point (18 atoms, 147 k-points): 29 s on 4 vCPUs (AMD EPYC).", "Together these used 2.9 vCPU-minutes."]}}